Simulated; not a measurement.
{"step": "MoO2I2* → MoO2I* + I*", "face": "Mo(110)", "about": "Part of a network of reactions for the thermal atomic layer deposition of Mo on itself. The slab was cut from the crystal at rev-vdW-DF2's lattice (a = 3.149 Å), and is 6.7 Å thick, with its lowest 50% of atoms held. In rev-vdW-DF2's tests of this slab with Cl, CO and an adatom, a finer k-mesh than the energies' moved an energy of adsorption by up to 0.03 eV (1.5%), a wider cell (where the site was the same) by 0.02 eV (0.8%), and more held layers by 0.02 eV (0.9%), where the percentages are of those energies' mean size. ", "method": "Plane-wave PAW DFT in our DFT code. rev-vdW-DF2 made the structures and vibrations, from starts that learned potentials proposed, and r²SCAN+rVV10, optB88-vdW and RPBE are single points on those structures. optB88-vdW is close kin to rev-vdW-DF2, so their agreement shows little, and RPBE has no dispersion, so it binds large fragments too weakly. A star marks what is adsorbed. Each fragment is alone in its cell on a clean face, where a film that grows is crowded and rough. Energies are electronic, with no zero-point energy unless they say so. The slab is Mo64, with its lowest 32 atoms held, in a cell of 1.12 nm² by 22.5 Å, with a dipole correction. Its k-mesh is 2×2 shifted for structures and 3×3 for energies, which are extrapolated from a Gaussian smearing of 0.2 eV. Each energy had a search for lower electronic states. rev-vdW-DF2's also tested for a magnet, and the other methods have spin only where it found one. Wavenumbers are with the slab held still, so by the reduced mass the stretch of a bond to one of its atoms is too low, by up to about half where that atom is much the lighter. Reactants and products are each at their lowest found, and apart, from runs that aren't among those timed here. For a metal complex that any cycle doses, a whole silane, H2, O2, O3 and N2O, that is only among the forms in which it lands from the gas. Free molecules and solids were relaxed in rev-vdW-DF2 too, in cells and meshes of their own, and each method has one cutoff for them and the slab. Atoms count as bonded within 1.22 times the sum of their covalent radii plus 0.1 Å, and hollows of different stacking aren't told apart.", "search": "The learned potential PET-MAD began 18 scans and 40 guesses with the bonds half made, and refined the lowest, which it also tried at 24 other places. Another learned potential climbed from 32 copies of the lowest tops. DFT tried 4 of the lowest paths, and a lower one may exist. Moves between sites and conformers are taken to be faster than the step. One calculator jumped between all these structures, which is the likely cause of any warning on its trajectory's energy.", "known_errors": ["Against 15 barriers of small molecules on Ru, Rh, Ir and NiAl, derived from measurements (three are those of functionals that match molecular beams, one of them RPBE), the mean absolute error was 0.41 eV (46% of the mean size) in rev-vdW-DF2, 0.50 (55%) in r²SCAN+rVV10, 0.35 (39%) in optB88-vdW and 0.16 (18%) in RPBE. On average rev-vdW-DF2 put the 7 from the gas 0.56 eV (77%) too low, the 5 splittings on the surface 0.29 eV (31%) too low and the 3 recombinations 0.28 eV (22%) too high. In rev-vdW-DF2, 29 differences between them of over 0.2 eV (0.87 on average) were 58% off, and 86% had the right sign. So rev-vdW-DF2 missed our pass mark (0.2 eV and 25%, with differences under 50% off and 85% right in sign). RPBE met it. Trends between faces are barely tested. No measured case had a halogen, a precursor or a large ligand, or was on Mo or a silicide.", "In all 26 whole reactions that were checked against tabulated enthalpies (of metal halides, carbonyls and RuO₄), all four methods put the way from the gaseous precursor to the film too far uphill, by a mean 1.6 to 1.9 eV a molecule (47% to 57% of the mean size). Their spread doesn't show this error, and how it's shared among the steps is unknown.", "A random 162 steps were searched again on PET-MAD alone, about three times as hard and from another seed. In rev-vdW-DF2 its top was over 0.1 eV lower (about 14% of a typical barrier) in 24, and that much higher in 11. Only 10 of the lower ones were converged saddles that lead to the products, and those were at most 0.5 eV lower.", "As a test of the program alone, VASP made r²SCAN+rVV10 single points on the same structures for 1099 steps of smaller fragments without spin. Its barriers differed from our DFT code's by a mean 0.004 eV (0.6% of their mean size), and by at most 0.03."], "outcome": "The top is a saddle that was converged on DFT's forces, with a negative curvature along its mode. DFT relaxations from its two sides gave the structures before and after it. Those could stop at 0.05 eV/Å, so either may be a shelf and no true minimum.", "top_above_the_reactants_eV": {"rev-vdW-DF2": 0.35, "r²SCAN+rVV10": 0.39, "optB88-vdW": 0.29, "RPBE": 0.33, "range": "0.10 eV, 29% of their mean size (0.10 eV without RPBE)"}, "top_above_the_free_molecule_eV": {"rev-vdW-DF2": -5.93, "r²SCAN+rVV10": -6.62, "optB88-vdW": -5.85, "RPBE": -3.69, "range": "2.93 eV, 53% of their mean size (0.77 eV without RPBE)", "signs": "agree"}, "reaction_energy_eV": {"rev-vdW-DF2": -0.36, "r²SCAN+rVV10": -0.3, "optB88-vdW": -0.38, "RPBE": -0.38, "range": "0.08 eV, 23% of their mean size (0.08 eV without RPBE)", "signs": "agree"}, "rates": {"about": "By transition-state theory, at kT/h over the highest in free energy of the top and the two sides, with no tunnelling, diffusion or count of equivalent paths. Where two fragments meet, a constant is per site, and is to be multiplied by both coverages. The adsorbate's atoms vibrate harmonically on a rigid slab, with imaginary modes and those under 50 cm⁻¹ raised to that, which understates the entropy of what is loosely bound.", "°C": [200, 300, 400], "forward": {"rev-vdW-DF2_zero_point_change_to_the_top_eV": -0.02, "rev-vdW-DF2_prefactor_over_the_top_at_300_°C_per_s": "3.3e+12", "log10_rate_constant_per_s": {"rev-vdW-DF2": [9.0, 9.6, 10.1], "r²SCAN+rVV10": [8.6, 9.3, 9.8], "optB88-vdW": [9.6, 10.2, 10.5], "RPBE": [9.2, 9.8, 10.3], "range": [1.0, 0.9, 0.7], "range_without_RPBE": [1.0, 0.9, 0.7]}}, "backward": {"rev-vdW-DF2_zero_point_change_to_the_top_eV": -0.02, "rev-vdW-DF2_prefactor_over_the_top_at_300_°C_per_s": "2.6e+12", "log10_rate_constant_per_s": {"rev-vdW-DF2": [5.0, 6.3, 7.2], "r²SCAN+rVV10": [5.3, 6.5, 7.4], "optB88-vdW": [5.4, 6.7, 7.5], "RPBE": [5.0, 6.3, 7.2], "range": [0.4, 0.4, 0.3], "range_without_RPBE": [0.4, 0.4, 0.3]}}, "from_the_gas": {"about": "Of an ideal gas that is trapped at every collision, and then either leaves or takes this step, on 15 sites a nm².", "collisions_per_site_and_s_at_10_Pa": [4100.0, 3800.0, 3500.0], "log10_chance_per_collision": {"rev-vdW-DF2": [0.0, 0.0, 0.0], "r²SCAN+rVV10": [0.0, 0.0, 0.0], "optB88-vdW": [0.0, 0.0, 0.0], "RPBE": [0.0, 0.0, 0.0], "range": [0.0, 0.0, 0.0], "range_without_RPBE": [0.0, 0.0, 0.0]}}}, "in_rev-vdW-DF2": {"apart": {"MoO2I2*": "Mo to 4 Mo; I to 4 Mo (×2); O to 3 Mo (×2)", "MoO2I*": "Mo to 4 Mo; I to 3 Mo; O to 3 Mo (×2)", "I*": "I to 3 Mo"}, "along_the_path": {"before": {"eV_against_the_top_on_the_structures_mesh": -0.15, "parting_Mo1–I2_Å": 2.95, "bonded": "Mo to 4 Mo; I to 3 Mo (×2); O to 3 Mo (×2)"}, "top": {"eV_against_the_top_on_the_structures_mesh": 0.0, "parting_Mo1–I2_Å": 3.85, "bonded": "Mo to 4 Mo; I to 3 Mo (×2); O to 3 Mo (×2)"}, "after": {"eV_against_the_top_on_the_structures_mesh": -0.33, "parting_Mo1–I2_Å": 4.94, "bonded": "Mo to 4 Mo; I to 3 Mo (×2); O to 3 Mo (×2)"}}, "at_the_top": {"bonds_to_the_slab_Å": {"Mo1–Mo(s)": [2.46, 2.49, 2.72, 3.05], "I2–Mo(s)": [2.8, 2.83, 3.4], "I3–Mo(s)": [2.86, 2.97, 3.19], "O4–Mo(s)": [2.12, 2.12, 2.21], "O5–Mo(s)": [2.11, 2.11, 2.26]}, "own_bonds_Å": {"Mo1–I3": 2.89, "Mo1–O4": 2.2, "Mo1–O5": 2.19}, "bader_charge_e": -2.4, "bader_charges_e": {"Mo1": 0.65, "I2": -0.41, "I3": -0.41, "O4": -1.11, "O5": -1.12}, "work_function_eV": {"clean": 4.84, "with_it": 4.28}, "d_band_centre_of_the_bonded_atoms_when_clean_eV": -0.21, "largest_move_of_a_slab_atom_Å": 0.25, "wavenumbers_cm-1": "38i 41 68 79 101 117 127 152 200 252 287 334 357 432 448", "structure_Å": "Mo1 0.00 0.00 1.86; I2 -1.17 3.62 2.46; I3 -2.83 -0.03 2.48; O4 0.53 -2.09 1.43; O5 2.13 0.26 1.45; Mo(s) 1.02 1.29 -0.02; Mo(s) 2.11 -1.42 0.18; Mo(s) -1.64 1.24 0.07; Mo(s) -0.80 -1.34 -0.04; Mo(s) 0.25 3.77 0.05; Mo(s) -2.63 3.92 0.06; Mo(s) -4.47 1.24 0.06; Mo(s) -3.46 -1.37 0.04; Mo(s) 0.21 -3.84 0.12; Mo(s) 3.76 1.12 0.13"}}, "doubts": ["Some of these results are doubtful; see the notes after them."], "notes_on_the_results": {"doubts": ["MoO2I* is 0.47 eV higher in rev-vdW-DF2 in the lowest pose found with no bond past the usual limit.", "On PET-MAD the molecule broke as it landed in 109 of 112 tries, so it probably also has a faster way to split than this one."]}, "run_times": ["a search for a fragment's poses with the learned potential PET-MAD (69 atoms): 658 s on 16 vCPUs (AMD EPYC).", "a search for a step's saddles with the learned potential PET-MAD (69 atoms): 594 s on 16 vCPUs (AMD EPYC).", "rev-vdW-DF2 search for a saddle and its ends in our DFT code, with the learned potential PET-MAD choosing the steps, 2 runs (69 atoms): 581 to 788 s each on 16 vCPUs (AMD EPYC).", "rev-vdW-DF2 relaxation of a slab in our DFT code (64 atoms): 29 s on 16 vCPUs (AMD EPYC).", "rev-vdW-DF2 single point on a slab in our DFT code, with a search for lower electronic states, 3 runs (64 to 69 atoms): 19 to 405 s each on 16 vCPUs (AMD EPYC).", "r²SCAN+rVV10 single point on a slab in our DFT code, with a search for lower electronic states, 2 runs (64 to 69 atoms): 123 to 203 s each on 16 vCPUs (AMD EPYC).", "optB88-vdW single point on a slab in our DFT code, with a search for lower electronic states, 2 runs (64 to 69 atoms): 37 to 87 s each on 16 vCPUs (AMD EPYC, Intel Xeon).", "RPBE single point on a slab in our DFT code, with a search for lower electronic states, 2 runs (64 to 69 atoms): 32 to 63 s each on 16 vCPUs (AMD EPYC).", "searches for saddles and their ends with a learned potential, and not DFT (69 atoms): 17 s on one shared H100.", "rev-vdW-DF2 force constants of an adsorbate by finite differences in our DFT code (69 atoms): 502 s on 16 vCPUs (AMD EPYC)."]}